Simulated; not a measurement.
{"material": "amorphous SiO₂/largely crystalline HfO₂ with an oxide layer of 50% Na and 50% Nb", "family": "dipole layers between amorphous silica and largely crystalline hafnia", "design": {"dopant": "Na", "codopant": "Nb", "share": 50}, "added_cations_1e14_per_cm2": {"Na": 3.63, "Nb": 3.63}, "method": "Learned potentials made this structure. NEP89 quenched the two films, and PET-MAD relaxed them, and then, with every mass set to 25 u, melted the middle of the stack at 5000 K, held it at 3200 K for 4.5 ps, cooled it to 1400 K in 9 ps and then to 100 K, and relaxed it. r²SCAN at 500 eV (PAW, Γ point, dipole correction) then relaxed it for up to 12 steps, towards 0.12 eV/Å. Atoms tagged 0 stayed where the potentials put them, and those tagged 2 moved as one body. The undoped stacks' and crystalline oxides' values were calculated beforehand in the DFT code, with the same PAW files. A threshold shift is the vacuum step of a blank, which is the same stack with a layer of HfO₂, less this stack's.", "check_against_measurements": "This method missed its check: for six elements, differences between mean shifts were 0.32 V off, where 0.25 was allowed and predicting no change gives 0.44. That supports a large change's direction, and not its size. The other quantities are unchecked. No measured shift was compared for Na. No measured shift was compared for Nb.", "limits": "There is no silicon channel, gate metal or fixed charge, and the layer was put at the interface by hand. The potentials have no explicit long-range electrostatics. PET-MAD's energies favour large dipoles more than r²SCAN's do, so it probably exaggerates differences between layers. The slab's free faces can set its gap. The melt's height is fixed by an assumed volume for each oxide, which the added thickness mostly repeats.", "note": "This is one small glass. Its step scatters from glass to glass by 0.6 to 1.2 V, depending on the layer, so only the mean of many is a prediction. A state's shares are as the DFT code divides it among the atoms, and another division would give other shares.", "zero_of_the_shifts": "The blank only adds HfO₂ to HfO₂, which should shift nothing, yet its vacuum step lies 0.26 ± 0.05 V from that of the stack with no layer, for an unknown cause. So the zero of these shifts is unsure by about that much, and those from the blank were mostly more negative than the measured ones.", "threshold_shift_of_all_cells_V": {"mean": -1.181, "standard_error": 0.086, "cells": 126, "mean_from_the_stack_with_no_layer": -0.92}, "r2SCAN": {"vacuum_step_hafnia_less_silica_eV": -0.381, "slab_gap_eV": 3.44, "highest_filled_state_shares": {"Si": 0.0, "O": 0.94, "Hf": 0.04, "Na": 0.01, "Nb": 0.01}, "lowest_empty_state_shares": {"Si": 0.01, "O": 0.33, "Hf": 0.05, "Na": 0.0, "Nb": 0.61}, "threshold_shift_V": -1.012, "largest_force_left_eV_per_angstrom": 0.489, "dopants": {"Na": {"effective_coordination_number": 4.47, "oxygen_bond_angstrom": 2.359, "share_of_its_oxygens_on_Si": 0.28, "share_of_its_oxygens_on_Hf": 0.67}, "Nb": {"effective_coordination_number": 4.66, "oxygen_bond_angstrom": 1.925, "share_of_its_oxygens_on_Si": 0.06, "share_of_its_oxygens_on_Hf": 0.82}}, "Si_O_Si_bridges": 48, "oxygens_on_one_Si": 1, "O_O_bonds": 0}, "structure_from_the_learned_potentials": {"cell_angstrom": [10.5, 10.5, 29.0], "elements": "Si O O O O O O O O O Si Si O Si O O O O O Si O O Si Si Si O O Si O O O O O Si Si Si Si O O O Si O Si O O Si O Si O O O O O O O Si Si O O Si O Si Si O O Si O O O O O Si Hf Hf O Hf Hf O O O Hf O Hf O O O O O O O O O O O Hf Hf O O O O O O O O O O O Hf O O O Hf O Hf Hf O Hf O O Hf O Hf Hf O O Hf O O Hf O O Hf Hf O Hf O O O Hf O Hf O O Hf O O Na O O O O Na Nb Na O Nb O Nb O O Na Nb O O", "tags": "01001000000011111010000110011010001111010101011010101011001001100001111011121212221222222221112211222112122112121211121212221112211121211112122111111111111111111111", "positions_angstrom": [[1.001, 0.464, 6.249], [0.787, 9.289, 9.998], [0.733, 9.462, 5.623], [10.414, 1.648, 5.908], [2.778, 9.026, 11.875], [9.079, 9.995, 8.587], [3.467, 5.588, 7.462], [7.79, 6.24, 5.261], [2.524, 7.428, 5.636], [0.857, 7.606, 7.574], [3.625, 1.691, 6.713], [9.263, 5.832, 5.844], [8.192, 1.216, 13.078], [4.226, 9.652, 11.596], [6.236, 2.162, 12.226], [7.741, 4.051, 12.275], [7.251, 6.604, 11.644], [1.061, 4.887, 7.811], [9.812, 2.56, 12.171], [0.24, 6.236, 8.204], [2.949, 3.075, 7.2], [9.174, 3.035, 7.941], [0.988, 7.881, 5.972], [8.148, 5.274, 11.332], [2.534, 3.874, 11.193], [4.939, 6.402, 5.313], [7.831, 2.153, 5.883], [0.396, 1.606, 11.463], [0.329, 6.392, 9.795], [4.55, 7.909, 7.393], [4.817, 1.93, 10.033], [6.599, 3.22, 7.941], [0.977, 0.293, 7.855], [2.572, 4.368, 8.074], [7.869, 2.431, 11.917], [0.051, 10.42, 9.092], [0.527, 6.255, 11.383], [7.46, 8.988, 10.437], [10.41, 6.859, 5.252], [5.404, 8.585, 12.025], [3.802, 6.824, 6.428], [7.882, 2.358, 10.234], [9.294, 2.764, 6.317], [8.073, 4.832, 9.743], [5.089, 1.95, 6.045], [6.435, 7.834, 10.986], [2.835, 4.181, 9.642], [7.906, 3.385, 8.918], [1.733, 2.488, 11.351], [3.947, 0.714, 7.946], [4.256, 0.642, 12.276], [9.305, 6.053, 7.468], [10.417, 1.25, 9.978], [6.349, 5.993, 7.423], [3.436, 7.114, 19.75], [4.78, 2.097, 11.644], [7.565, 9.588, 8.917], [6.233, 4.165, 5.486], [0.666, 7.731, 12.077], [6.339, 5.727, 5.816], [6.504, 0.295, 8.691], [4.976, 0.59, 9.144], [1.201, 9.198, 11.561], [2.498, 0.951, 5.801], [7.126, 8.416, 7.898], [6.422, 2.822, 6.354], [9.533, 4.225, 5.592], [9.637, 5.655, 11.928], [5.644, 7.2, 9.717], [3.922, 3.465, 11.959], [4.455, 9.83, 10.009], [5.906, 7.376, 8.128], [8.981, 3.06, 19.694], [7.968, 2.674, 16.808], [6.616, 6.836, 15.64], [8.786, 7.103, 23.32], [5.253, 8.172, 19.514], [1.782, 8.358, 21.735], [4.369, 3.945, 17.774], [1.785, 0.383, 21.93], [3.535, 9.77, 22.219], [5.285, 8.358, 21.737], [10.454, 5.685, 18.277], [0.038, 5.954, 23.743], [3.535, 3.147, 23.69], [8.785, 5.631, 21.934], [0.035, 8.393, 23.692], [5.283, 3.107, 21.734], [7.031, 3.146, 23.69], [7.034, 8.396, 23.695], [3.536, 0.707, 23.744], [0.014, 9.621, 20.134], [3.481, 4.365, 20.066], [9.024, 0.997, 15.918], [3.535, 4.518, 22.219], [0.035, 9.768, 22.222], [6.83, 4.401, 16.839], [0.005, 7.102, 19.784], [0.036, 3.145, 23.688], [7.034, 0.706, 23.748], [1.785, 3.108, 21.734], [5.438, 6.293, 18.603], [8.922, 3.424, 15.043], [3.536, 5.956, 23.746], [1.702, 4.296, 17.97], [8.784, 8.358, 21.737], [5.287, 0.382, 21.93], [10.417, 0.349, 18.482], [4.652, 9.277, 17.838], [5.284, 5.632, 21.931], [1.637, 9.638, 18.121], [7.034, 9.769, 22.224], [0.141, 1.811, 19.949], [1.786, 7.103, 23.317], [5.2, 3.215, 19.532], [8.604, 1.507, 18.447], [1.788, 3.23, 16.028], [8.784, 0.382, 21.935], [3.849, 6.777, 16.375], [5.286, 1.854, 23.318], [6.981, 9.256, 20.101], [8.785, 1.854, 23.319], [5.284, 7.104, 23.32], [7.033, 5.957, 23.744], [3.589, 1.822, 19.549], [3.279, 0.262, 18.28], [7.065, 3.867, 20.046], [0.036, 0.706, 23.744], [1.786, 1.855, 23.317], [0.083, 4.381, 20.047], [6.463, 2.128, 15.424], [1.712, 8.182, 19.581], [7.034, 4.519, 22.219], [6.102, 2.112, 18.028], [0.036, 4.519, 22.218], [3.54, 9.608, 20.058], [6.776, 8.103, 17.759], [9.288, 3.898, 17.866], [8.768, 8.268, 19.575], [1.788, 5.633, 21.927], [1.81, 2.975, 19.552], [3.531, 8.397, 23.689], [8.784, 3.108, 21.735], [3.446, 5.779, 18.196], [1.535, 1.685, 17.81], [1.098, 4.808, 15.347], [9.637, 5.536, 14.553], [1.644, 6.811, 17.99], [1.772, 5.228, 11.779], [9.208, 6.258, 16.693], [8.295, 6.363, 19.035], [6.213, 0.399, 13.899], [7.413, 6.161, 17.277], [2.984, 5.748, 14.498], [0.662, 0.124, 12.208], [9.548, 1.865, 14.371], [3.63, 3.564, 15.267], [5.276, 8.038, 16.289], [0.896, 1.983, 14.672], [5.182, 9.236, 15.006], [7.053, 10.374, 17.916], [4.963, 2.71, 16.346], [9.186, 9.365, 18.01], [3.927, 1.211, 16.578]]}, "structure_after_r2SCAN": {"cell_angstrom": [10.5, 10.5, 29.0], "elements": "Si O O O O O O O O O Si Si O Si O O O O O Si O O Si Si Si O O Si O O O O O Si Si Si Si O O O Si O Si O O Si O Si O O O O O O O Si Si O O Si O Si Si O O Si O O O O O Si Hf Hf O Hf Hf O O O Hf O Hf O O O O O O O O O O O Hf Hf O O O O O O O O O O O Hf O O O Hf O Hf Hf O Hf O O Hf O Hf Hf O O Hf O O Hf O O Hf Hf O Hf O O O Hf O Hf O O Hf O O Na O O O O Na Nb Na O Nb O Nb O O Na Nb O O", "tags": "01001000000011111010000110011010001111010101011010101011001001100001111011121212221222222221112211222112122112121211121212221112211121211112122111111111111111111111", "positions_angstrom": [[1.001, 0.464, 6.249], [0.782, 9.293, 9.995], [0.733, 9.462, 5.623], [10.414, 1.648, 5.908], [2.755, 9.002, 11.843], [9.079, 9.995, 8.587], [3.467, 5.588, 7.462], [7.79, 6.24, 5.261], [2.524, 7.428, 5.636], [0.857, 7.606, 7.574], [3.625, 1.691, 6.713], [9.263, 5.832, 5.844], [8.069, 1.182, 13.069], [4.2, 9.65, 11.603], [6.177, 2.184, 12.211], [7.683, 4.048, 12.227], [7.225, 6.607, 11.648], [1.061, 4.887, 7.811], [9.693, 2.509, 12.162], [0.24, 6.236, 8.204], [2.949, 3.075, 7.2], [9.174, 3.035, 7.941], [0.988, 7.881, 5.972], [8.109, 5.272, 11.308], [2.482, 3.881, 11.201], [4.939, 6.402, 5.313], [7.831, 2.153, 5.883], [0.335, 1.599, 11.49], [0.305, 6.409, 9.791], [4.55, 7.909, 7.393], [4.792, 1.926, 10.019], [6.599, 3.22, 7.941], [0.977, 0.293, 7.855], [2.572, 4.368, 8.074], [7.808, 2.418, 11.892], [0.048, 10.426, 9.095], [0.483, 6.264, 11.38], [7.456, 8.985, 10.434], [10.41, 6.859, 5.252], [5.396, 8.598, 12.034], [3.802, 6.824, 6.428], [7.852, 2.348, 10.211], [9.294, 2.764, 6.317], [8.061, 4.84, 9.718], [5.089, 1.95, 6.045], [6.42, 7.844, 10.988], [2.798, 4.162, 9.644], [7.906, 3.385, 8.918], [1.634, 2.534, 11.391], [3.947, 0.714, 7.946], [4.197, 0.651, 12.25], [9.305, 6.053, 7.468], [10.403, 1.247, 9.988], [6.349, 5.993, 7.423], [2.362, 7.435, 19.544], [4.729, 2.102, 11.628], [7.565, 9.588, 8.917], [6.233, 4.165, 5.486], [0.616, 7.74, 12.076], [6.339, 5.727, 5.816], [6.504, 0.295, 8.691], [4.971, 0.58, 9.148], [1.178, 9.198, 11.562], [2.498, 0.951, 5.801], [7.126, 8.416, 7.898], [6.422, 2.822, 6.354], [9.533, 4.225, 5.592], [9.595, 5.651, 11.901], [5.637, 7.205, 9.715], [3.872, 3.462, 11.936], [4.457, 9.821, 10.015], [5.906, 7.376, 8.128], [7.872, 3.356, 19.505], [7.384, 2.957, 16.465], [5.448, 6.843, 15.508], [7.71, 7.418, 23.141], [4.176, 8.461, 19.36], [0.706, 8.673, 21.557], [3.193, 4.188, 17.497], [0.71, 0.698, 21.751], [2.459, 10.085, 22.04], [4.209, 8.673, 21.559], [9.419, 6.014, 18.17], [-1.038, 6.269, 23.564], [2.459, 3.462, 23.512], [7.709, 5.946, 21.755], [-1.041, 8.708, 23.513], [4.208, 3.422, 21.555], [5.955, 3.461, 23.511], [5.959, 8.711, 23.516], [2.46, 1.022, 23.565], [-1.049, 9.944, 19.934], [2.381, 4.722, 19.89], [8.79, 1.182, 15.991], [2.46, 4.834, 22.04], [-1.041, 10.083, 22.043], [5.885, 4.384, 16.704], [-1.027, 7.425, 19.66], [-1.04, 3.46, 23.51], [5.958, 1.021, 23.57], [0.71, 3.423, 21.555], [4.379, 6.547, 18.428], [8.515, 3.514, 14.849], [2.46, 6.271, 23.568], [0.656, 4.67, 17.846], [7.708, 8.673, 21.559], [4.211, 0.697, 21.751], [9.41, 0.674, 18.197], [3.699, 9.582, 17.667], [4.208, 5.948, 21.752], [0.675, 10.041, 17.972], [5.959, 10.084, 22.045], [-0.957, 2.119, 19.686], [0.711, 7.418, 23.139], [4.073, 3.567, 19.392], [7.503, 1.856, 18.179], [1.411, 3.45, 16.048], [7.708, 0.697, 21.756], [2.791, 7.152, 16.221], [4.21, 2.169, 23.139], [5.921, 9.514, 19.891], [7.709, 2.169, 23.14], [4.209, 7.419, 23.141], [5.958, 6.272, 23.565], [2.454, 2.169, 19.523], [2.342, 0.679, 18.148], [5.984, 4.195, 19.851], [-1.04, 1.021, 23.566], [0.71, 2.17, 23.138], [-1.025, 4.694, 19.895], [5.835, 2.042, 15.528], [0.664, 8.548, 19.396], [5.958, 4.834, 22.04], [4.756, 2.187, 18.137], [-1.04, 4.834, 22.04], [2.53, 9.911, 19.881], [5.833, 8.292, 17.47], [8.328, 4.226, 17.721], [7.746, 8.598, 19.401], [0.712, 5.948, 21.749], [0.722, 3.314, 19.4], [2.455, 8.712, 23.51], [7.708, 3.423, 21.557], [2.344, 6.106, 17.99], [0.634, 2.065, 17.664], [0.728, 4.934, 15.164], [9.277, 5.688, 14.489], [0.553, 7.192, 17.795], [1.739, 5.253, 11.767], [8.162, 6.425, 16.43], [7.309, 6.67, 18.8], [5.985, 0.385, 13.961], [6.401, 6.341, 17.076], [2.613, 5.829, 14.297], [0.643, 0.12, 12.214], [9.333, 1.925, 14.378], [3.244, 3.741, 14.998], [4.291, 8.308, 16.135], [0.625, 2.114, 14.643], [4.383, 9.413, 14.764], [5.966, 10.694, 17.754], [4.299, 2.884, 16.275], [8.161, 9.666, 17.819], [2.916, 1.566, 16.391]]}, "run_times": ["melt and quench of 2 cells with the learned potential PET-MAD, 64 runs (164 atoms): 2,143 to 8,063 s each on 4 vCPUs (AMD EPYC, Intel Xeon).", "r²SCAN relaxation, 127 runs (164 atoms): 98 to 1,112 s each on 16 vCPUs (AMD EPYC, Intel Xeon).", "HSE06 single point, 3 runs (164 atoms): 463 to 929 s each on 16 vCPUs (AMD EPYC, Intel Xeon)."]}